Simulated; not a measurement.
{"formula": "Al4As2O9", "space_group": "Pbam", "property": "spin–orbit splittings at the band edges", "method": {"name": "r²SCAN with spin–orbit coupling", "program": "dft", "known_error": "In our tests on 11 semiconductors with no atom heavier than tellurium, r²SCAN's split-off energies were typically 5% under the measured ones (in Carrier and Wei, arXiv:cond-mat/0403409), while its gaps are usually too narrow, and its spin splittings have had only one test against measurement (Sakano et al., arXiv:1205.3005)."}, "notes": ["The bands, and so the gap, were made self-consistent with spin–orbit coupling, with no atom moved.", "The crystal has an inversion, which with time reversal keeps every level twofold, so no band's spins are split.", "Coordinates of k are in the reciprocal axes of the conventional cell.", "The remaining notes are on the crystal's structure and ground state.", "The gap in r²SCAN is typically 20 to 30% too narrow, by our tests."], "values": {"r²SCAN_gap_without_the_coupling_eV": 4.34, "r²SCAN_gap_with_the_coupling_eV": 4.34, "valence_top_at": "near k = (0, 0.17, 0)", "conduction_bottom_at": "zone-boundary point k = (0, 0, 0.5)", "valence_spin_splitting_meV": 0, "valence_spin_splitting_coefficient_α_eV_Å": 0, "conduction_spin_splitting_meV": 0, "conduction_spin_splitting_coefficient_α_eV_Å": 0}, "structure": {"cell": {"a": 7.679, "b": 7.884, "c": 5.58}, "sites": [["Al", "4e", 0, 0, 0.2423], ["Al", "4g", 0.1519, 0.3413, 0], ["As", "4h", 0.1951, 0.6901, 0.5], ["O", "2c", 0, 0.5, 0], ["O", "4g", 0.1286, 0.9046, 0], ["O", "4h", 0.1385, 0.9143, 0.5], ["O", "8i", 0.1438, 0.2037, 0.2607]], "relaxed_in": "r²SCAN", "starting_structure": "a guess, made by putting other elements into another crystal's structure, and relaxing or resizing it with learned potentials"}, "ground_state": {"method": "r²SCAN", "program": "dft", "energy_above_hull_meV_per_atom": 0, "magnetic_order": "none"}, "notes_on_the_results": {"notes": ["Without the coupling, neither edge is a threefold level that lies clear of the other bands, so no split-off energy is given."]}, "run_times": {"this_property": ["r²SCAN+SOC single point with band energies (30 atoms, 24 k-points, with a search for the band edges over many further k-points): 18 s on 16 vCPUs (AMD EPYC)."]}}